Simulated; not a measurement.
{"material": "amorphous Al₁₄Ta₉Te₇₇ oxide", "family": "optical oxide films and glasses", "design": {"base": "Te", "second": "Ta", "second_percent": 9, "third": "Al", "third_percent": 14, "fourth": null, "fourth_percent": 0}, "nominal_atomic_percent": {"Al": 4.71, "O": 66.39, "Ta": 3.03, "Te": 25.88}, "method": "One cell of this glass, which learned potentials quenched from the melt and DFT then relaxed. One cell's values scatter about the glass's. Springs kept the hot anions from pairing. So fast a quench leaves more disorder than a real glass has, and the composition may really crystallise or unmix. VASP then calculated the cells in r²SCAN+rVV10 at one k-point, without spin. A cell counts as relaxed if no force is over 0.15 eV/Å. A learned potential proposes how the ions follow a strain or a field, and directions in which it slides are pinned. That can leave one cell's modulus a fifth too high. The moduli are Voigt's averages, an upper bound. Neighbours are counted within 1.32 times the cation's usual distance to its three nearest anions, and their means are over the cations. The mean bond length averages each kind of bond's median. The formation energy is from the elements' crystals and molecules, whose runs had their own cutoff and k-meshes, with no correction. The electrons' responses are plain r²SCAN's. The spectrum is of independent electrons on a finer mesh, with the empty bands raised by HSE06's shift. Tauc's line is fitted where α is 30,000 to 200,000 per cm, and no gap is given where it ends well below the cells' lowest transitions. The index is at 633 nm, from ε∞ in a finite field, with that spectrum's dispersion.", "check_against_measurements": {"summary": "Against measurements on dense films and bulk glasses of oxides and oxynitrides, this method's mean error, and its root-mean-square error in a change, were: density 1% low and 5% (45 cases); Young's modulus 18% low and 21% (29 cases); index 1% high and 3% (34 cases); dielectric constant κ 3% low and 37% (76 cases); Tauc gap 13% low and 23% (31 cases, and 1 with no value). Over amorphous materials of all sorts, they were 1% high and 2% for 50 bond lengths, and 1% high and 13% for 53 coordination numbers. No formation energy or thermal conductivity was compared.", "properties": {"density": {"bar": "met", "least_change_taken_as_resolved": "12%"}, "Young's modulus": {"bar": "missed, with an error in a change of 21% (23% among films), against a bar of 11% and 64% for predicting no change", "least_change_taken_as_resolved": "26%"}, "refractive index": {"bar": "missed, with an error in a change of 4.1% among films, against a bar of 3.5% and 19% for predicting no change", "least_change_taken_as_resolved": "7%"}, "dielectric constant κ": {"bar": "missed, with an error in a change of 37% (45% among films), against a bar of 15% and 90% for predicting no change", "least_change_taken_as_resolved": "57%"}, "Tauc gap": {"bar": "missed, with an error in a change of 23%, against a bar of 9% and 39% for predicting no change", "least_change_taken_as_resolved": "26%"}, "mean bond length": {"bar": "missed, with an error in a change of 2.7% among films, against a bar of 2% and 22% for predicting no change", "least_change_taken_as_resolved": "4%"}, "mean coordination number": {"bar": "missed, with an error in a change of 13% (15% among films), against a bar of 10% and 69% for predicting no change", "least_change_taken_as_resolved": "17%"}}}, "atoms_in_the_cell": {"Al": 5, "O": 67, "Ta": 3, "Te": 26}, "density_g_per_cm3": 5.442, "youngs_modulus_gpa": 49.077, "mean_coordination": 4.147, "mean_bond_length_angstrom": 1.928, "formation_energy_ev_per_atom": -1.558, "bulk_modulus_gpa": 32.862, "shear_modulus_gpa": 19.613, "failures": [], "structure_from_the_learned_potential": {"cubic_cell_side_angstrom": 11.391, "positions_angstrom": {"Al": [[4.711, 10.006, 1.59], [10.817, 6.231, 3.658], [5.584, 3.519, 2.606], [5.725, 3.031, 5.466], [10.829, 7.097, 8.798]], "O": [[2.067, 5.469, 10.044], [0.739, 11.073, 8.509], [6.305, 9.601, 0.969], [3.189, 9.199, 7.824], [9.04, 3.323, 8.468], [0.815, 0.958, 2.385], [7.136, 2.572, 3.107], [1.884, 4.627, 1.048], [7.494, 8.894, 8.668], [2.832, 7.621, 5.472], [8.582, 1.577, 0.912], [4.718, 5.825, 10.524], [4.129, 3.426, 9.518], [5.182, 9.533, 9.814], [5.749, 1.586, 11.061], [9.241, 0.805, 3.484], [7.515, 5.045, 0.026], [8.012, 0.471, 7.882], [11.274, 7.38, 10.479], [3.502, 5.733, 3.002], [2.991, 0.87, 9.355], [4.968, 10.684, 3.193], [7.362, 2.48, 6.21], [9.771, 2.243, 6.106], [9.295, 4.225, 4.403], [0.636, 0.999, 5.001], [3.791, 10.527, 5.664], [0.597, 6.16, 7.834], [2.586, 1.503, 6.68], [7.422, 11.248, 10.211], [5.481, 6.77, 1.557], [5.367, 7.455, 7.962], [10.806, 8.685, 7.981], [1.193, 9.122, 1.088], [9.726, 5.726, 2.342], [6.805, 4.623, 5.489], [11.064, 4.465, 10.117], [1.335, 0.778, 11.21], [4.774, 3.744, 4.136], [10.227, 11.108, 6.73], [6.556, 5.192, 8.676], [4.68, 3.315, 6.855], [10.003, 6.963, 5.087], [11.312, 7.902, 3.202], [0.755, 3.494, 5.596], [5.744, 8.581, 5.609], [0.88, 5.305, 3.741], [7.538, 6.747, 6.679], [2.004, 9.749, 3.828], [7.062, 4.902, 2.53], [8.347, 9.295, 5.585], [2.244, 2.991, 3.435], [4.868, 1.85, 2.17], [11.23, 2.856, 0.826], [3.685, 8.651, 1.756], [9.183, 6.515, 8.811], [5.423, 1.235, 5.081], [3.828, 11.175, 0.611], [11.235, 10.069, 10.618], [10.368, 1.568, 10.137], [8.878, 9.149, 11.055], [4.734, 4.2, 1.146], [8.885, 8.862, 3.163], [5.352, 1.046, 8.267], [6.97, 7.107, 4.048], [6.928, 7.388, 10.615], [2.005, 3.58, 8.039]], "Ta": [[7.03, 9.42, 10.623], [3.765, 2.244, 8.056], [7.405, 6.981, 8.59]], "Te": [[7.279, 6.595, 1.095], [3.778, 5.898, 0.997], [10.15, 8.803, 4.624], [1.336, 3.758, 10.903], [8.576, 4.028, 6.249], [2.276, 9.307, 5.932], [10.279, 10.386, 8.588], [5.828, 4.35, 10.221], [5.926, 6.582, 5.667], [3.933, 0.466, 4.237], [5.13, 9.355, 7.896], [8.603, 0.7, 6.071], [7.072, 9.052, 4.167], [6.913, 1.387, 9.276], [2.305, 5.479, 8.174], [11.0, 0.932, 0.708], [9.51, 3.292, 10.246], [0.701, 1.985, 6.722], [2.013, 8.276, 2.619], [7.73, 0.843, 2.392], [1.969, 10.789, 10.015], [4.048, 1.652, 0.473], [10.704, 8.602, 0.392], [0.395, 2.361, 3.633], [2.612, 4.704, 4.323], [8.793, 4.056, 2.557]]}}, "structure_relaxed_by_dft": {"cubic_cell_side_angstrom": 11.563, "positions_angstrom": {"Al": [[4.815, 10.174, 1.576], [11.054, 6.397, 3.712], [5.703, 3.571, 2.637], [5.767, 3.056, 5.515], [10.942, 7.25, 8.979]], "O": [[2.073, 5.477, 10.223], [0.676, 11.305, 8.646], [6.371, 9.724, 0.9], [3.337, 9.369, 7.821], [9.234, 3.355, 8.725], [0.738, 0.973, 2.515], [7.263, 2.604, 3.121], [1.958, 4.668, 1.064], [7.654, 9.008, 8.821], [2.987, 7.799, 5.468], [8.907, 1.586, 1.097], [4.764, 5.87, 10.71], [4.188, 3.506, 9.59], [5.319, 9.7, 9.871], [5.853, 1.671, 11.226], [9.261, 0.745, 3.696], [7.536, 5.13, 11.529], [8.047, 0.485, 8.018], [11.34, 7.52, 10.687], [3.536, 5.781, 3.021], [2.918, 0.954, 9.452], [5.116, 10.875, 3.177], [7.385, 2.476, 6.301], [9.803, 2.224, 6.251], [9.322, 4.217, 4.542], [0.637, 1.076, 5.111], [3.921, 10.702, 5.627], [0.552, 6.251, 8.09], [2.585, 1.568, 6.79], [7.47, 11.445, 10.362], [5.564, 6.845, 1.564], [5.513, 7.621, 8.078], [10.957, 8.853, 8.178], [1.217, 9.315, 1.085], [9.877, 5.788, 2.527], [6.867, 4.648, 5.593], [11.258, 4.464, 10.38], [1.375, 0.759, 11.432], [4.868, 3.792, 4.162], [10.291, 11.243, 6.861], [6.613, 5.314, 8.833], [4.725, 3.274, 6.92], [10.262, 7.156, 5.144], [11.495, 8.059, 3.176], [0.751, 3.553, 5.679], [5.909, 8.627, 5.658], [0.926, 5.43, 3.814], [7.64, 6.784, 6.809], [2.096, 9.894, 3.819], [7.187, 4.946, 2.518], [8.486, 9.383, 5.561], [2.231, 3.054, 3.49], [4.977, 1.901, 2.181], [11.502, 2.851, 0.908], [3.753, 8.839, 1.76], [9.294, 6.653, 8.95], [5.496, 1.263, 5.078], [3.967, 11.39, 0.611], [11.42, 10.227, 10.732], [10.558, 1.604, 10.403], [8.999, 9.348, 11.212], [4.818, 4.266, 1.189], [8.994, 8.867, 3.16], [5.369, 1.069, 8.463], [7.15, 7.099, 4.167], [7.02, 7.523, 10.775], [1.997, 3.652, 8.151]], "Ta": [[7.155, 9.579, 10.745], [3.798, 2.287, 8.177], [7.506, 7.102, 8.722]], "Te": [[7.343, 6.674, 1.026], [3.856, 5.935, 1.019], [10.303, 8.96, 4.569], [1.369, 3.77, 11.124], [8.607, 3.987, 6.342], [2.421, 9.469, 5.922], [10.415, 10.56, 8.718], [5.888, 4.433, 10.335], [6.065, 6.64, 5.755], [4.057, 0.46, 4.212], [5.254, 9.503, 7.967], [8.679, 0.668, 6.208], [7.204, 9.048, 4.191], [6.981, 1.399, 9.402], [2.253, 5.539, 8.365], [11.193, 0.953, 0.761], [9.685, 3.318, 10.49], [0.73, 2.065, 6.817], [2.074, 8.46, 2.57], [7.877, 0.868, 2.472], [1.936, 11.037, 10.127], [4.176, 1.684, 0.491], [10.861, 8.83, 0.37], [0.393, 2.406, 3.725], [2.644, 4.777, 4.336], [8.924, 4.148, 2.673]]}}, "run_times": ["melt and quench on the learned potential PET-MAD-S 1.6 (with VASP's single points, to correct its pressure), 6 runs (96 to 101 atoms): 7,585 to 8,100 s each on 4 vCPUs (AMD EPYC).", "r²SCAN+rVV10 relaxation in VASP, 6 runs (96 to 101 atoms): 400 to 1,027 s each on 16 vCPUs (AMD EPYC, Intel Xeon).", "r²SCAN response to a field in VASP, 4 runs (101 atoms): 1,446 to 1,807 s each on 16 vCPUs (AMD EPYC, Intel Xeon).", "r²SCAN+rVV10 force constants in VASP, 4 runs (101 atoms): 623 to 849 s each on 16 vCPUs (AMD EPYC, Intel Xeon).", "r²SCAN+rVV10 elastic constants in VASP, 6 runs (96 to 101 atoms): 852 to 4,901 s each on 16 vCPUs (AMD EPYC).", "HSE06 levels in VASP, 4 runs (101 atoms): 234 to 732 s each on 16 vCPUs (AMD EPYC).", "r²SCAN optical spectrum in VASP, 4 runs (101 atoms): 400 to 1,090 s each on 16 vCPUs (AMD EPYC, Intel Xeon)."]}